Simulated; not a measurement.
{"formula": "La2MnRu2", "space_group": "Immm", "property": "altermagnetism and spin splitting", "method": {"name": "r²SCAN", "program": "dft", "known_error": "Its classing of a given order agreed with a second analysis for all 137 antiferromagnets in our tests, so it is as sure as the calculated order and structure."}, "notes": ["The remaining notes are on the crystal's structure and ground state.", "A non-collinear magnetic order, of which none was calculated, may be lower.", "r²SCAN can give a metal moments that are too large, or that the real one lacks, and can choose the wrong order."], "structure": {"cell": {"a": 4.176, "b": 6.015, "c": 8.665}, "sites": [["La", "4i", 0, 0, 0.2989], ["Mn", "2b", 0, 0.5, 0.5], ["Ru", "4g", 0, 0.2542, 0]], "relaxed_in": "r²SCAN", "starting_structure": "a calculated one from the Alexandria database"}, "values": {"is_altermagnet": false, "largest_spin_moment_within_a_sphere_μB": 3.78}, "ground_state": {"method": "r²SCAN", "program": "dft", "energy_above_hull_meV_per_atom": 52, "magnetic_order": "antiferromagnetic"}, "notes_on_the_results": {"notes": ["In the calculated order, spins are opposed in all of the Mn–Mn pairs at 4.18 Å and in half at 5.67 Å. The real crystal's pattern can be another.", "It isn't an altermagnet, since a translation takes one spin's atoms to the other's, which makes the two spins' bands the same at every k-point. None of the orders that were searched is one."]}}